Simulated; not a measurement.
{"formula": "K2BaSnSb2", "space_group": "Pmc2_1", "property": "Mössbauer parameters", "of": {"nucleus": "119Sn"}, "method": {"name": "r²SCAN+rVV10", "program": "dft", "known_error": "In our tests its isomer shifts missed 27 measured ones by 0.12 mm/s on average, and its splittings were typically a quarter off, and too large for tin(II)."}, "notes": ["The parameters are for atoms at rest. Velocities are for the γ ray of 23.87 keV. The splitting has the sign of eQVzz, for the excited level's tabulated quadrupole moment Q of −132 mb (Stone, IAEA, INDC(NDS)-0833, 2021).", "The isomer shift is against CaSnO₃ or SnO₂, from the density at the nucleus by a straight line that is fitted to the measured shifts of 27 sites. How well it ranks similar crystals hasn't been tested.", "Spin–orbit coupling is left out, which can move the gradients at and beside Sn and Sb. In our tests it moved some heavy elements' by next to nothing, and Bi's in Bi₂Se₃ by over half.", "The remaining notes are on the crystal's structure and ground state.", "The ground state's two gaps alone don't show whether spin–orbit coupling has inverted the bands.", "With spin–orbit coupling a gap in r²SCAN+rVV10 is usually too narrow, unless the bands are inverted, so it needn't be nearer the real one than the gap without."], "caution": "The crystal's structure or ground state is in some doubt; see the notes after the results.", "structure": {"cell": {"a": 4.649, "b": 9.752, "c": 9.923}, "sites": [["K", "2a", 0, 0.1981, 0], ["K", "2b", 0.5, 0.084, 0.3232], ["Ba", "2a", 0, 0.439, 0.431], ["Sn", "2b", 0.5, 0.286, 0.7375], ["Sb", "2a", 0, 0.1396, 0.6066], ["Sb", "2b", 0.5, 0.4288, 0.1584]], "relaxed_in": "r²SCAN+rVV10", "starting_structure": "a calculated one, made by putting other elements into a structure from the Materials Project or the Crystallography Open Database and relaxing it with the learned potential PET-OMat"}, "values": {"sites": {"Sn": {"isomer_shift_mm_per_s": 2.48, "quadrupole_splitting_mm_per_s": 1.14, "Vzz_1e21_V_per_m2": -13.7, "asymmetry": 0.26, "Vzz_axis": "at 43° to its shortest bond (to Sb)"}}}, "ground_state": {"method": "r²SCAN+rVV10", "program": "dft", "energy_above_hull_meV_per_atom": 24, "magnetic_order": "none"}, "notes_on_the_results": {"notes": ["By Löwdin's projections, Sn's valence shell holds 1.62 s and 2.57 p electrons, of which the p orbital along the axis of Vzz holds 1.01 electrons, and the two across it 0.78 each on average. These counts move charge from anions to cations, so they compare only between sites with like neighbours, and to about 0.03 electron. In our tests such counts followed large changes of a gradient, but not always those of about 10%. In a few test crystals an s electron was worth about +3.6 mm/s of shift, and a p electron −0.4.", "The remaining notes are on the crystal's structure and ground state.", "In r²SCAN+rVV10, a gap as narrow as this crystal's is often half the real one, or less."]}, "run_times": {"this_property": ["r²SCAN+rVV10 single point with electric field gradients (12 atoms, 90 k-points): 52 s on 4 vCPUs (Intel Xeon).", "r²SCAN+rVV10 single point (12 atoms, 90 k-points): 75 s on 4 vCPUs (Intel Xeon).", "Together these used 8.5 vCPU-minutes."]}}